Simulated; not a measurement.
{"formula": "CoRuGaSi", "space_group": "F-43m", "property": "magnetic ground state among collinear orders", "method": {"name": "r²SCAN", "program": "dft", "known_error": "On metals of V to Ni other than oxides and halides in our tests, it told rightly whether a magnet has a net moment or is an antiferromagnet in 82 of 96, made strong magnets' net moments 14% too large on average, and gave moments to 13 of 22 that have no magnetic order. Its competing phases and elements may have used any of our builds. Put on one zero, their energies agreed within 0.13 meV per atom in nine of ten, but about one magnetic run in fifty ended in another state."}, "notes": ["The moments are spins alone, and a site's is that within a sphere whose radius is about 0.4 of its atom's shortest bond.", "r²SCAN puts the magnetic metals Cr, Fe and Co too low in energy beside many of their compounds, so one that has been made can seem unstable, most of all where that element is among its competing phases.", "Plain r²SCAN's moments in the antiferromagnetic metals that we tested were about right where the measured ones are large, but 1 to 2 μB too high where those are about 2 μB or less. Plain r²SCAN also gives moments, small or large, to many metals that have no magnetic order."], "caution": "Some of these results are doubtful; see the notes after them.", "values": {"magnetic_order": "antiferromagnetic", "kind_of_order_is_decided_in_this_method": true, "net_moment_μB_per_formula_unit": 0.0, "site_moments_μB": {"Co": [0.73, -0.73]}, "list_of_orders": [{"order": "the ground state's order (spins opposed in 2/3 of the Co–Co pairs at 4.08 Å)", "energy_meV_per_magnetic_atom": -34}, {"order": "parallel spins (0.3 μB on Co)", "energy_meV_per_magnetic_atom": 0}, {"order": "no moments", "energy_meV_per_magnetic_atom": 8.1}]}, "structure": {"cell": {"a": 5.775}, "sites": [["Co", "4a", 0, 0, 0], ["Ru", "4b", 0.5, 0.5, 0.5], ["Ga", "4c", 0.25, 0.25, 0.25], ["Si", "4d", 0.75, 0.75, 0.75]], "relaxed_in": "r²SCAN", "starting_structure": "a calculated one from the Alexandria database"}, "ground_state": {"method": "r²SCAN", "program": "dft", "energy_above_hull_meV_per_atom": 105}, "notes_on_the_results": {"notes": ["By their coarse meshes of k-points, the list's energies can be several meV off.", "Spins are opposed in 2/3 of the Co–Co pairs at 4.08 Å and in none at 5.78 Å. The spins form alternating (100) layers, 2.9 Å apart.", "This is the lowest state found from four collinear starts. The list's distances and energies, per Co, are from rougher runs with fewer k-points, on the structure relaxed from parallel spins. With the two compared states relaxed and with the full k-points, this state lies 32 meV per Co below parallel spins."]}}